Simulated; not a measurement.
{"defect": "a vacancy of O", "place": "5.7 Å into the amorphous SiO₂ from interface 1, orthorhombic HfO₂(100) under amorphous SiO₂", "stack": "orthorhombic HfO₂(100) on amorphous SiO₂", "series": ["the O vacancy in a stack of orthorhombic HfO₂(100) on amorphous SiO₂, by its depth at interface 1, orthorhombic HfO₂(100) under amorphous SiO₂"], "model": "The clean cell has 261 atoms and is 11.3 × 11.3 Å in the plane. It repeats 13 Å of orthorhombic HfO₂ and 13 Å of amorphous SiO₂, with no vacuum. The periodic stack has 13 Å of orthorhombic HfO₂(100), at its own lattice, and 13 Å of amorphous SiO₂, with two abrupt interfaces and no hydrogen. The crystal's longest axis is normal to the interfaces, so it is polarised along them, and not across them. The glass was melted and quenched between the crystal's faces, with springs to keep the crystal whole, on the learned potential NEP89, and then annealed on the learned potential PET-MAD, while a restraint kept the layers from polarising along the normal. This one was chosen from 8 that r²SCAN relaxed, by their energies, gaps, built-in fields and odd coordinations. r²SCAN aged it by keeping whichever of 210 local disturbances lowered it, and relaxed its atoms and its period. It is one model of many possible local structures.", "method": "Plane-wave PAW DFT in our DFT code, with waves that fade out about a cutoff of 510 eV and end at 561, the one k-point (¼, ¼, ¼) and 0.01 eV of Gaussian smearing. The meta-GGA r²SCAN and the screened hybrid HSE06 each relaxed all the atoms, at a fixed lattice. The learned potential PET-MAD, which knows no charge, relaxed 48 starts near this site and proposed 13 forms. Rough neutral single points, and then the relaxed states' orbitals, suggested which charges could be stable with the Fermi level between about -0.5 and 7.0 eV on HSE06's scale below. No charge past ±4 was tried, nor past ±2 in a cell that differs from the clean one only by an O atom or an added H. r²SCAN relaxed the likeliest forms, and some that were built by rule, with the charge +2, +1, 0, −1 or −2. In each charge that it held, it also relaxed any new form among the lowest two that another learned potential found from those forms and 32 or more distortions. That search had two rounds, whose starts and forms are counted together, repeats included. The second had more and other distortions, and handed up to twice as many forms to r²SCAN. HSE06 relaxed the lowest of them and further starts, with the charge +2, +1, 0, −1 or −2. Each charge's lowest state was then solved again, in every functional, with a free spin and a search for lower electronic states. A charge counts only if it stays at the defect. Its periodic images are removed by this study's own solution of Komsa and Pasquarello's model, with a Gaussian charge and a fitted dipole between layers of calculated permittivity, lined up at the far atoms. As a check, HSE06 relaxed each state again in a cell of twice the area, without that search. A layer's band edges are calculated apart, in the same functional on a k-mesh, and lined up by the potential at its inner atoms. They are the bulk material's, and lack a thin layer's confinement, though a monolayer's are those of the lone sheet. A crystal's have r²SCAN's shift from spin–orbit coupling, which nothing else has, and a glass's lie in the tails of its bands. No energy has vibrations or temperature.", "known_errors": "Against 10 measured levels of dangling bonds at Si and SiC under SiO₂, HSE06 was 0.58 eV off on average (28% of the gap). That failed our check, as it did no better between like cases than predicting no change. On Si its +1/0 levels were on average 0.31 eV too low (28%), and its 0/−1 levels 0.13 eV too high (12%). On SiC those of a C adatom over a second-layer C, which may not be the measured centre, were 2.01 eV too high (62%). Against 46 measured levels of main-group defects in bulk crystals, placed in the middle of such stacks' channels, HSE06 gave a value for 43, and was 0.13 eV off on average (7% of the gap). That missed our marks, but beat predicting no change between like cases. Against 24 measured levels of transition metals placed likewise, HSE06 was 0.18 eV off on average (13% of the gap). That passed our check. Against 9 measured levels in insulators, which are less surely assigned, HSE06 gave a value for 7, and was 0.54 eV off on average (8% of the insulator's calculated gap), mostly too low. That missed our marks, but beat predicting no change between like cases. Against 36 measured valence offsets at insulators, HSE06 was 0.73 eV off on average (36% of their size), mostly too low. That missed our marks, but beat predicting no change between like cases. HSE06's isotropic hyperfine couplings were a median of 22% from 9 measured ones. That missed our marks, but beat predicting no change between like cases. This stack's HSE06 barrier for holes from orthorhombic HfO₂ into amorphous SiO₂, as a mean over its interfaces, is 0.52 eV (52%) under the median of 2 laboratories' measurements. A 4×4 k-mesh moved r²SCAN's formation energies of seven defects by up to 0.03 eV (about 1%) in a stack on Si that is 12 Å wide, and a Si vacancy's by 0.18 eV (about 5%) in one of 11 Å. The search for forms had one round unless the method says two, and it can miss a lower one, above all in a glass. After one round, a harder search put some charge over 0.1 eV lower in r²SCAN in 18 of 70 random defects, by 0.55 eV on average (19% of those formation energies) and up to 1.3. After two, a third round did so in 8 of 50 others, by 0.47 eV on average (23% of those formation energies) and up to 1.0. A state with fewer than two unpaired electrons had our DFT code's light search for lower electronic states, and its standard one lowered none of 180 such states. In 139 defects, VASP's r²SCAN levels on the same structures differed by 0.02 eV on average (0.8% of the first layer's HSE06 gap).", "notes": ["In HSE06 these atoms have left their sites in the clean stack, by up to 1.9 Å: in charge +2 and +1, O209; in charge −1 and −2, O194. The energies and levels of such a charge include that rearrangement.", "In HSE06's charge −1 and −2 the stack has rebonded well beyond the defect, and an atom over 5 Å away has moved by over 1 Å. Its energy and levels include that rearrangement.", "A cell of twice the area moves HSE06's energy of charge −1 by +0.42 eV and −2 by +0.46 eV, so the values aren't converged to better than that.", "In a cell of twice the area, charge −1 and −2 relaxed to other bonds, which is part of its change there.", "The defect may have further levels in its own layer's wider gap, since a charge whose orbital lies in the bands of orthorhombic HfO₂ can't be kept on it here."], "conventions": "Edges, levels and orbitals count from each functional's own valence edge of orthorhombic HfO₂, where that layer comes nearest to the defect. A formation energy has the Fermi level there, and exchanges atoms with O₂ molecules. Atoms keep their numbers in the clean stack. The near atoms' places count from the defect's centre, with z across the layers. Each is at its periodic image nearest that, so a bond may cross the cell's edge. An IAO charge is an atom's charge in our DFT code's intrinsic atomic orbitals. A distortion includes any shift of whole layers against each other, which so small a cell can exaggerate.", "the_site_in_the_clean_stack_in_HSE06": {"atoms": [{"atom": "O149", "bonds_angstrom": ["Si 1.624", "Si 1.633"], "bond_angles_degrees": [126.4], "iao_charge": -0.92}], "distances_between_its_neighbours_angstrom": [2.91]}, "band_edges_eV": {"HSE06": {"orthorhombic HfO₂": {"valence": 0.0, "conduction": 6.03}, "amorphous SiO₂": {"valence": -0.47, "conduction": 7.0}}, "HISS": {"orthorhombic HfO₂": {"valence": 0.0, "conduction": 6.91}, "amorphous SiO₂": {"valence": -0.5, "conduction": 8.04}}, "TASK": {"orthorhombic HfO₂": {"valence": 0.0, "conduction": 5.81}, "amorphous SiO₂": {"valence": -0.46, "conduction": 8.04}}, "r²SCAN": {"orthorhombic HfO₂": {"valence": 0.0, "conduction": 4.89}, "amorphous SiO₂": {"valence": -0.4, "conduction": 5.97}}, "G₀W₀ from HSE06, in the bulk crystal, on HSE06's scale, with no like correction to the defect's levels": {"known_error": "G₀W₀'s edges aren't shown to be better than the hybrids'. It has no vertex terms or vibrations, its gap of Si is 1.41 eV, or 26% over the 1.12 measured at room temperature, and a start from r²SCAN made seven crystals' gaps 6 to 15% narrower.", "orthorhombic HfO₂": {"valence": -0.82, "conduction": 6.08}}}, "lowest held charges as the Fermi level rises through the gap of orthorhombic HfO₂": {"HSE06": ["+2", "0", "−2"], "HISS": ["+2", "0", "−2"], "TASK": ["+2", "0", "−1", "−2"], "r²SCAN": ["+2", "0", "−2"]}, "charge_transition_levels": [{"charges": "+2/+1", "eV": {"HSE06": 3.07, "HISS": 3.69, "TASK": 2.47, "r²SCAN": 2.17}, "against orthorhombic HfO₂": {"in the gap": ["HSE06", "HISS", "TASK", "r²SCAN"]}, "in_HSE06": {"both_charges_can_be_the_lowest": false, "mass_weighted_distortion_angstrom_root_u": 6.2, "note": "The two charges differ in their bonds, so the distortion and any relaxation energy include that rebonding, which may have a barrier.", "from the edges of orthorhombic HfO₂, eV": {"over_valence": 3.07, "under_conduction": 2.96}, "from the edges of amorphous SiO₂, eV": {"over_valence": 3.54, "under_conduction": 3.93}, "at the fixed atoms of charge +2": {"vertical_level_eV": 5.88, "relaxation_energy_eV": 2.81}, "at the fixed atoms of charge +1": {"vertical_level_eV": 0.47, "relaxation_energy_eV": 2.6}, "eV in a cell of twice the area": 3.03}}, {"charges": "+2/0", "eV": {"HSE06": 2.45, "HISS": 3.06, "TASK": 2.17, "r²SCAN": 1.68}, "against orthorhombic HfO₂": {"in the gap": ["HSE06", "HISS", "TASK", "r²SCAN"]}, "in_HSE06": {"both_charges_can_be_the_lowest": true, "mass_weighted_distortion_angstrom_root_u": 11.8, "note": "The two charges differ in their bonds, so the distortion and any relaxation energy include that rebonding, which may have a barrier.", "from the edges of orthorhombic HfO₂, eV": {"over_valence": 2.45, "under_conduction": 3.58}, "from the edges of amorphous SiO₂, eV": {"over_valence": 2.92, "under_conduction": 4.55}, "eV in a cell of twice the area": 2.46}}, {"charges": "+1/0", "eV": {"HSE06": 1.83, "HISS": 2.44, "TASK": 1.87, "r²SCAN": 1.2}, "against orthorhombic HfO₂": {"in the gap": ["HSE06", "HISS", "TASK", "r²SCAN"]}, "in_HSE06": {"both_charges_can_be_the_lowest": false, "mass_weighted_distortion_angstrom_root_u": 14.2, "note": "The two charges differ in their bonds, so the distortion and any relaxation energy include that rebonding, which may have a barrier.", "from the edges of orthorhombic HfO₂, eV": {"over_valence": 1.83, "under_conduction": 4.2}, "from the edges of amorphous SiO₂, eV": {"over_valence": 2.3, "under_conduction": 5.17}, "at the fixed atoms of charge +1": {"vertical_level_eV": 5.61, "relaxation_energy_eV": 3.77}, "eV in a cell of twice the area": 1.89}}, {"charges": "0/−1", "eV": {"HSE06": 5.59, "HISS": 6.4, "TASK": 4.52, "r²SCAN": 4.66}, "against orthorhombic HfO₂": {"in the gap": ["HSE06", "HISS", "TASK", "r²SCAN"]}, "in_HSE06": {"both_charges_can_be_the_lowest": false, "mass_weighted_distortion_angstrom_root_u": 21.2, "note": "The two charges differ in their bonds, so the distortion and any relaxation energy include that rebonding, which may have a barrier.", "from the edges of orthorhombic HfO₂, eV": {"over_valence": 5.59, "under_conduction": 0.44}, "from the edges of amorphous SiO₂, eV": {"over_valence": 6.06, "under_conduction": 1.41}, "at the fixed atoms of charge −1": {"vertical_level_eV": 1.01, "relaxation_energy_eV": 4.58}, "eV in a cell of twice the area": 6.0}}, {"charges": "0/−2", "eV": {"HSE06": 5.26, "HISS": 6.1, "TASK": 4.64, "r²SCAN": 4.43}, "against orthorhombic HfO₂": {"in the gap": ["HSE06", "HISS", "TASK", "r²SCAN"]}, "in_HSE06": {"both_charges_can_be_the_lowest": true, "mass_weighted_distortion_angstrom_root_u": 22.1, "note": "The two charges differ in their bonds, so the distortion and any relaxation energy include that rebonding, which may have a barrier.", "from the edges of orthorhombic HfO₂, eV": {"over_valence": 5.26, "under_conduction": 0.77}, "from the edges of amorphous SiO₂, eV": {"over_valence": 5.74, "under_conduction": 1.74}, "eV in a cell of twice the area": 5.49}}, {"charges": "−1/−2", "eV": {"HSE06": 4.94, "HISS": 5.79, "TASK": 4.76, "r²SCAN": 4.19}, "against orthorhombic HfO₂": {"in the gap": ["HSE06", "HISS", "TASK", "r²SCAN"]}, "in_HSE06": {"both_charges_can_be_the_lowest": false, "mass_weighted_distortion_angstrom_root_u": 2.6, "from the edges of orthorhombic HfO₂, eV": {"over_valence": 4.94, "under_conduction": 1.09}, "from the edges of amorphous SiO₂, eV": {"over_valence": 5.41, "under_conduction": 2.06}, "at the fixed atoms of charge −2": {"vertical_level_eV": 3.44, "relaxation_energy_eV": 1.5}, "eV in a cell of twice the area": 4.98}}], "U = E(q+1) + E(q−1) − 2E(q), in eV, by q": {"+1": {"HSE06": -1.24, "HISS": -1.25, "TASK": -0.59, "r²SCAN": -0.97}, "0": {"HSE06": 3.76, "HISS": 3.97, "TASK": 2.65, "r²SCAN": 3.46}, "−1": {"HSE06": -0.65, "HISS": -0.61, "TASK": 0.24, "r²SCAN": -0.47}}, "charge_states": [{"charge": "+2", "formation_energy_eV": {"HSE06": 0.48, "HISS": -0.34, "r²SCAN": 2.24}, "in_HSE06": {"net_spin_moment_mu_B": 0, "atoms": [{"atom": "Si182", "bonds_angstrom": {"O211": 1.554, "O148": 1.557, "O210": 1.612, "O209": 1.797}, "bond_angles_degrees": [88.1, 101.7, 113.3, 114.1, 115.8, 118.6], "iao_charge": 1.85, "iao_charge_in_the_clean_stack": 1.83}, {"atom": "Si185", "bonds_angstrom": {"O224": 1.565, "O194": 1.612, "O209": 1.699, "O226": 1.729}, "bond_angles_degrees": [88.8, 107.6, 109.7, 111.4, 115.8, 121.9], "iao_charge": 1.86, "iao_charge_in_the_clean_stack": 1.84}], "distances_across_the_defect_angstrom": {"Si182–Si185": 3.15}, "new_bonds_angstrom": {"Si182–O209": 1.8, "Si185–O226": 1.73}, "largest_move_of_a_host_atom_angstrom": {"within 5 Å": 1.59, "beyond": 0.76}, "included_correction_for_periodic_images_eV": 0.55, "near_atoms_angstrom": {"O209": [0.54, -0.45, -1.1], "Si185": [0.83, 1.14, -0.6], "Si182": [-1.01, -1.36, -1.11], "O224": [1.71, 1.14, 0.69], "O226": [-0.64, 2.05, -0.52], "O211": [-2.05, -0.21, -1.1], "O148": [-1.09, -2.45, 0.0], "O194": [1.24, 2.0, -1.91], "Si162": [0.9, -1.36, -2.67], "O210": [-0.63, -1.89, -2.58], "Si155": [-2.1, 2.53, 0.36], "O217": [-2.15, 1.85, 1.79], "Si181": [-0.21, 2.71, -2.2], "Si172": [-3.55, 0.38, -0.88], "O202": [2.2, -2.95, -0.12], "Si156": [2.52, 2.19, 1.69], "Si173": [-1.06, -3.3, 1.41]}}, "change of HSE06's formation energy in a cell of twice the area, eV": -0.01, "higher_forms_without_the_electronic_search": {"r²SCAN": [{"eV_higher": 0.73, "net_spin_moment_mu_B": 0, "new_bonds_angstrom": {"Si185–O237": 1.83}}]}}, {"charge": "+1", "formation_energy_eV": {"HSE06": 3.55, "HISS": 3.35, "r²SCAN": 4.41}, "in_HSE06": {"net_spin_moment_mu_B": 1, "atoms": [{"atom": "Si182", "bonds_angstrom": {"O148": 1.615, "O210": 1.624, "O211": 1.633}, "bond_angles_degrees": [103.0, 107.7, 110.6], "iao_charge": 1.39, "iao_charge_in_the_clean_stack": 1.83}, {"atom": "Si185", "bonds_angstrom": {"O224": 1.575, "O209": 1.589, "O194": 1.627, "O226": 1.794}, "bond_angles_degrees": [85.9, 110.4, 110.4, 110.7, 117.2, 120.6], "iao_charge": 1.86, "iao_charge_in_the_clean_stack": 1.84}], "distances_across_the_defect_angstrom": {"Si182–Si185": 4.16}, "new_bonds_angstrom": {"Si185–O226": 1.79}, "largest_move_of_a_host_atom_angstrom": {"within 5 Å": 1.37, "beyond": 0.69}, "hirshfeld_spins": {"Si182": 0.66}, "hyperfine_couplings_MHz": [{"atom": "Si182", "isotope": "Si-29", "isotropic": -1110.4, "principal_values": [-1232.7, -1049.5, -1049.0]}, {"atom": "O210", "isotope": "O-17", "isotropic": -87.0, "principal_values": [-99.9, -81.1, -80.0]}, {"atom": "O148", "isotope": "O-17", "isotropic": -61.4, "principal_values": [-84.6, -50.5, -49.1]}, {"atom": "O211", "isotope": "O-17", "isotropic": -32.7, "principal_values": [-61.2, -18.9, -18.0]}], "localised_orbitals": [{"eV": 1.48, "spin": "up", "filling": 1.0, "share_on_the_near_atoms": 0.89, "largest_shares": {"Si182": 0.61, "O211": 0.1, "O148": 0.1}}, {"eV": 4.88, "spin": "down", "filling": 0.0, "share_on_the_near_atoms": 0.82, "largest_shares": {"Si182": 0.57}}], "included_correction_for_periodic_images_eV": 0.14, "near_atoms_angstrom": {"O209": [0.88, -0.39, -1.16], "Si185": [0.96, 1.12, -0.68], "O226": [-0.59, 2.02, -0.55], "O224": [1.78, 1.24, 0.67], "O211": [-2.04, -0.33, -1.11], "O148": [-1.14, -2.57, -0.09], "Si162": [0.81, -1.3, -2.53], "Si182": [-1.78, -1.91, -1.41], "O194": [1.29, 2.1, -1.93], "Si155": [-2.03, 2.48, 0.31], "O210": [-0.69, -1.88, -2.62], "O217": [-2.11, 1.85, 1.77], "Si181": [-0.19, 2.7, -2.18], "Si172": [-3.49, 0.33, -0.9], "O202": [2.21, -2.96, -0.13], "Si173": [-1.08, -3.32, 1.34], "Si156": [2.56, 2.24, 1.68]}}, "change of HSE06's formation energy in a cell of twice the area, eV": -0.05, "higher_forms_without_the_electronic_search": {"r²SCAN": [{"eV_higher": 0.06, "net_spin_moment_mu_B": 1, "new_bonds_angstrom": {"Si182–O209": 1.78}}, {"eV_higher": 0.5, "net_spin_moment_mu_B": 1}, {"eV_higher": 0.68, "net_spin_moment_mu_B": 1, "new_bonds_angstrom": {"Si182–O209": 1.78}}]}}, {"charge": "0", "formation_energy_eV": {"HSE06": 5.39, "HISS": 5.79, "r²SCAN": 5.61}, "in_HSE06": {"net_spin_moment_mu_B": 0, "atoms": [{"atom": "Si182", "bonds_angstrom": {"O211": 1.602, "O148": 1.612, "O210": 1.629, "Si185": 2.378}, "bond_angles_degrees": [92.7, 104.6, 107.4, 107.7, 114.8, 126.3], "iao_charge": 1.38, "iao_charge_in_the_clean_stack": 1.83}, {"atom": "Si185", "bonds_angstrom": {"O224": 1.61, "O209": 1.637, "O194": 1.647, "Si182": 2.378}, "bond_angles_degrees": [92.7, 105.2, 109.5, 110.6, 111.6, 124.3], "iao_charge": 1.39, "iao_charge_in_the_clean_stack": 1.84}], "distances_across_the_defect_angstrom": {"Si182–Si185": 2.38}, "new_bonds_angstrom": {"Si182–Si185": 2.38}, "largest_move_of_a_host_atom_angstrom": {"within 5 Å": 0.55, "beyond": 0.51}, "localised_orbitals": [{"eV": 0.69, "spin": "both", "filling": 1.0, "share_on_the_near_atoms": 0.95, "largest_shares": {"Si182": 0.25, "Si185": 0.24, "O209": 0.11, "O210": 0.09}}], "included_correction_for_periodic_images_eV": 0.0, "near_atoms_angstrom": {"Si182": [-0.78, -0.78, -0.83], "Si185": [1.14, 0.61, -0.63], "O224": [1.8, 1.05, 0.77], "O148": [-1.18, -2.0, 0.15], "O211": [-2.12, -0.01, -1.23], "O209": [2.11, -0.49, -1.36], "O210": [-0.21, -1.51, -2.17], "O226": [-1.03, 2.41, -0.51], "O194": [1.08, 1.88, -1.66], "Si162": [1.36, -1.34, -2.52], "Si181": [-0.32, 2.64, -1.95], "O217": [-2.27, 1.98, 1.79], "Si173": [-1.17, -3.06, 1.35], "Si155": [-2.34, 2.71, 0.36], "Si156": [2.49, 2.16, 1.69], "Si172": [-3.6, 0.47, -0.89], "O202": [2.21, -3.04, -0.19]}}, "change of HSE06's formation energy in a cell of twice the area, eV": 0.01, "higher_forms_without_the_electronic_search": {"r²SCAN": [{"eV_higher": 1.79, "net_spin_moment_mu_B": 0, "new_bonds_angstrom": {"Hf50–O137": 2.3, "Si154–O196": 1.83, "Si159–O194": 1.67, "Si181–Si185": 2.32, "Si182–O209": 1.8}, "broken_bonds_angstrom": {"Si159–O196": 3.11, "Si181–O194": 3.31}}, {"eV_higher": 2.25, "net_spin_moment_mu_B": 0, "new_bonds_angstrom": {"Si185–O226": 1.8}}, {"eV_higher": 2.34, "net_spin_moment_mu_B": 0, "new_bonds_angstrom": {"Hf50–O137": 2.42, "Si154–O196": 1.82, "Si159–O194": 1.64, "Si181–Si185": 2.34}, "broken_bonds_angstrom": {"Si159–O196": 3.04, "Si181–O194": 3.28}}]}}, {"charge": "−1", "formation_energy_eV": {"HSE06": 10.98, "HISS": 12.19, "r²SCAN": 10.27}, "in_HSE06": {"net_spin_moment_mu_B": 1, "atoms": [{"atom": "Si182", "bonds_angstrom": {"O210": 1.611, "O148": 1.619, "O211": 1.623}, "bond_angles_degrees": [105.2, 108.3, 109.1], "iao_charge": 1.39, "iao_charge_in_the_clean_stack": 1.83}, {"atom": "Si185", "bonds_angstrom": {"O194": 1.609, "O209": 1.634, "O224": 1.635, "Si181": 2.337}, "bond_angles_degrees": [99.6, 108.2, 108.3, 111.5, 113.0, 115.8], "iao_charge": 1.42, "iao_charge_in_the_clean_stack": 1.84}, {"atom": "Hf50", "bonds_angstrom": {"O135": 1.978, "O196": 2.003, "O127": 2.053, "O214": 2.215, "O137": 2.248, "O242": 2.387, "O105": 2.589}, "iao_charge": 1.61, "iao_charge_in_the_clean_stack": 1.58}, {"atom": "O119", "bonds_angstrom": {"Hf35": 2.152, "Hf39": 2.157, "Hf44": 2.176}, "bond_angles_degrees": [102.8, 104.2, 104.7], "iao_charge": -0.83, "iao_charge_in_the_clean_stack": -0.83}, {"atom": "Si159", "bonds_angstrom": {"O237": 1.606, "O138": 1.615, "O194": 1.625, "O135": 1.629}, "bond_angles_degrees": [106.0, 108.7, 109.1, 110.1, 110.8, 112.0], "iao_charge": 1.8, "iao_charge_in_the_clean_stack": 1.78}, {"atom": "O196", "bonds_angstrom": {"Si154": 1.852, "Hf50": 2.003, "Hf43": 2.041}, "bond_angles_degrees": [108.1, 112.0, 138.8], "iao_charge": -0.77, "iao_charge_in_the_clean_stack": -0.81}, {"atom": "Si181", "bonds_angstrom": {"O226": 1.619, "O255": 1.638, "O213": 1.649, "Si185": 2.337}, "bond_angles_degrees": [91.8, 106.7, 109.8, 110.7, 113.3, 123.2], "iao_charge": 1.37, "iao_charge_in_the_clean_stack": 1.85}, {"atom": "O194", "bonds_angstrom": {"Si185": 1.609, "Si159": 1.625}, "bond_angles_degrees": [145.2], "iao_charge": -0.92, "iao_charge_in_the_clean_stack": -0.92}], "distances_across_the_defect_angstrom": {"Si182–Si185": 4.6}, "new_bonds_angstrom": {"Hf50–O137": 2.25, "Si154–O196": 1.85, "Si159–O194": 1.63, "Si181–Si185": 2.34}, "broken_bonds_angstrom": {"Hf50–O119": 2.9, "Si159–O196": 3.13, "Si181–O194": 3.29}, "largest_move_of_a_host_atom_angstrom": {"within 5 Å": 1.9, "beyond": 1.29}, "hirshfeld_spins": {"Si182": 0.67}, "hyperfine_couplings_MHz": [{"atom": "Si182", "isotope": "Si-29", "isotropic": -1076.1, "principal_values": [-1197.6, -1015.7, -1015.1]}, {"atom": "O210", "isotope": "O-17", "isotropic": -89.7, "principal_values": [-103.1, -83.6, -82.5]}, {"atom": "O148", "isotope": "O-17", "isotropic": -61.4, "principal_values": [-84.7, -50.5, -49.2]}, {"atom": "O211", "isotope": "O-17", "isotropic": -30.3, "principal_values": [-59.4, -16.3, -15.3]}], "localised_orbitals": [{"eV": 2.29, "spin": "up", "filling": 1.0, "share_on_the_near_atoms": 0.91, "largest_shares": {"Si182": 0.62, "O211": 0.1, "O148": 0.1}}, {"eV": 5.7, "spin": "down", "filling": 0.0, "share_on_the_near_atoms": 0.83, "largest_shares": {"Si182": 0.57}}], "included_correction_for_periodic_images_eV": -0.08, "near_atoms_angstrom": {"O209": [1.41, -0.1, -1.41], "O211": [-2.13, -0.04, -0.96], "O224": [1.85, 1.51, 0.45], "Si185": [1.65, 1.5, -1.18], "O148": [-1.12, -2.32, -0.13], "O226": [-1.0, 2.38, -0.46], "Si182": [-1.77, -1.56, -1.4], "Si162": [0.92, -1.08, -2.58], "O210": [-0.65, -1.41, -2.55], "Si181": [-0.26, 2.64, -1.88], "O202": [1.98, -2.79, -0.12], "Si173": [-1.24, -3.08, 1.28], "O217": [-2.31, 2.07, 1.82], "Si155": [-2.32, 2.74, 0.36], "O213": [-0.98, 1.85, -3.13], "Si172": [-3.63, 0.54, -0.86], "Si156": [2.5, 2.44, 1.57], "O194": [2.98, 2.11, -1.85], "O255": [-0.3, 4.25, -2.14], "Si159": [3.59, 2.9, -3.13], "O135": [2.57, 2.79, -4.4], "O214": [1.23, 1.05, -6.17], "O237": [4.96, 2.16, -3.5], "O242": [3.48, 0.38, -5.45], "O138": [3.9, 4.43, -2.74], "Si154": [4.94, 0.92, -4.6], "Hf50": [2.89, 2.51, -6.34], "O196": [4.82, 2.21, -5.92], "Hf44": [3.75, -1.57, -7.22], "O127": [1.54, 3.38, -7.62], "O137": [3.35, 4.71, -6.37], "O119": [3.22, 0.31, -8.19], "Hf43": [-5.22, 3.15, -7.26], "O105": [4.37, 2.67, -8.46], "Hf35": [1.83, -0.26, -9.73], "Hf39": [4.98, 0.86, -9.31]}}, "change of HSE06's formation energy in a cell of twice the area, eV": 0.42, "higher_forms_without_the_electronic_search": {"r²SCAN": [{"eV_higher": 0.11, "net_spin_moment_mu_B": 1, "new_bonds_angstrom": {"Hf50–O137": 2.39, "Si154–O196": 1.84, "Si159–O194": 1.63, "Si181–Si185": 2.34}, "broken_bonds_angstrom": {"Si159–O196": 3.06, "Si181–O194": 3.26}}, {"eV_higher": 0.23, "net_spin_moment_mu_B": 1, "new_bonds_angstrom": {"Hf50–O137": 2.36, "Si154–O196": 1.86, "Si159–O194": 1.62, "Si181–Si185": 2.36}, "broken_bonds_angstrom": {"Si159–O196": 3.05, "Si181–O194": 3.25}}, {"eV_higher": 0.91, "net_spin_moment_mu_B": 1, "new_bonds_angstrom": {"Si154–O196": 1.89, "Si159–O194": 1.67, "Si182–Si185": 2.36}, "broken_bonds_angstrom": {"Si159–O196": 3.08, "Si185–O194": 3.06}}]}}, {"charge": "−2", "formation_energy_eV": {"HSE06": 15.92, "HISS": 17.98, "r²SCAN": 14.46}, "in_HSE06": {"net_spin_moment_mu_B": 0, "atoms": [{"atom": "Si182", "bonds_angstrom": {"O210": 1.701, "O148": 1.726, "O211": 1.733}, "bond_angles_degrees": [93.6, 96.6, 97.6], "iao_charge": 0.81, "iao_charge_in_the_clean_stack": 1.83}, {"atom": "Si185", "bonds_angstrom": {"O194": 1.618, "O209": 1.62, "O224": 1.64, "Si181": 2.333}, "bond_angles_degrees": [100.8, 106.7, 108.7, 110.5, 113.3, 116.5], "iao_charge": 1.42, "iao_charge_in_the_clean_stack": 1.84}, {"atom": "Hf50", "bonds_angstrom": {"O135": 1.962, "O196": 1.989, "O127": 2.063, "O214": 2.212, "O137": 2.249, "O242": 2.377, "O105": 2.675}, "iao_charge": 1.6, "iao_charge_in_the_clean_stack": 1.58}, {"atom": "O119", "bonds_angstrom": {"Hf35": 2.145, "Hf39": 2.154, "Hf44": 2.17}, "bond_angles_degrees": [103.1, 104.6, 104.9], "iao_charge": -0.83, "iao_charge_in_the_clean_stack": -0.83}, {"atom": "Si159", "bonds_angstrom": {"O237": 1.606, "O138": 1.616, "O194": 1.619, "O135": 1.633}, "bond_angles_degrees": [106.6, 108.1, 108.8, 110.7, 111.2, 111.3], "iao_charge": 1.8, "iao_charge_in_the_clean_stack": 1.78}, {"atom": "O196", "bonds_angstrom": {"Si154": 1.91, "Hf50": 1.989, "Hf43": 2.029}, "bond_angles_degrees": [107.2, 114.1, 137.9], "iao_charge": -0.76, "iao_charge_in_the_clean_stack": -0.81}, {"atom": "Si181", "bonds_angstrom": {"O226": 1.613, "O255": 1.638, "O213": 1.652, "Si185": 2.333}, "bond_angles_degrees": [92.1, 106.3, 108.4, 110.5, 115.7, 123.3], "iao_charge": 1.37, "iao_charge_in_the_clean_stack": 1.85}, {"atom": "O194", "bonds_angstrom": {"Si185": 1.618, "Si159": 1.619}, "bond_angles_degrees": [145.1], "iao_charge": -0.92, "iao_charge_in_the_clean_stack": -0.92}], "distances_across_the_defect_angstrom": {"Si182–Si185": 4.83}, "new_bonds_angstrom": {"Hf50–O137": 2.25, "Si154–O196": 1.91, "Si159–O194": 1.62, "Si181–Si185": 2.33}, "broken_bonds_angstrom": {"Hf50–O119": 2.95, "Si159–O196": 3.16, "Si181–O194": 3.27}, "largest_move_of_a_host_atom_angstrom": {"within 5 Å": 1.89, "beyond": 1.32}, "localised_orbitals": [{"eV": 1.34, "spin": "both", "filling": 1.0, "share_on_the_near_atoms": 0.7, "largest_shares": {"Si181": 0.23, "Si185": 0.2, "O194": 0.12, "O209": 0.09}}, {"eV": 4.53, "spin": "both", "filling": 1.0, "share_on_the_near_atoms": 0.87, "largest_shares": {"Si182": 0.63}}], "included_correction_for_periodic_images_eV": 0.12, "near_atoms_angstrom": {"O209": [1.38, -0.12, -1.42], "O211": [-2.09, -0.04, -0.97], "O224": [1.86, 1.49, 0.45], "O148": [-1.01, -2.24, -0.16], "Si185": [1.63, 1.46, -1.17], "O226": [-0.97, 2.46, -0.43], "Si162": [0.79, -1.09, -2.56], "Si182": [-2.0, -1.7, -1.46], "O210": [-0.76, -1.41, -2.59], "Si181": [-0.26, 2.64, -1.87], "O202": [2.0, -2.8, -0.11], "Si173": [-1.21, -3.01, 1.21], "O217": [-2.29, 2.08, 1.84], "Si155": [-2.32, 2.77, 0.38], "Si172": [-3.56, 0.53, -0.86], "O213": [-0.99, 1.86, -3.13], "Si156": [2.51, 2.42, 1.56], "O194": [2.97, 2.09, -1.84], "O255": [-0.25, 4.25, -2.18], "Si159": [3.57, 2.9, -3.1], "O135": [2.54, 2.82, -4.38], "O214": [1.22, 1.04, -6.16], "O242": [3.45, 0.39, -5.41], "O237": [4.93, 2.17, -3.51], "O138": [3.89, 4.44, -2.72], "Si154": [4.93, 0.9, -4.56], "Hf50": [2.86, 2.52, -6.29], "O196": [4.8, 2.22, -5.94], "Hf44": [3.74, -1.57, -7.22], "O127": [1.53, 3.38, -7.61], "O137": [3.34, 4.71, -6.38], "O119": [3.22, 0.3, -8.19], "Hf43": [-5.23, 3.14, -7.26], "Hf35": [1.83, -0.27, -9.73], "O105": [4.38, 2.67, -8.49], "Hf39": [4.98, 0.85, -9.31]}}, "change of HSE06's formation energy in a cell of twice the area, eV": 0.46, "higher_forms_without_the_electronic_search": {"HSE06": [{"eV_higher": 0.21, "net_spin_moment_mu_B": 0, "new_bonds_angstrom": {"Hf50–O137": 2.31, "Si154–O196": 1.91, "Si159–O194": 1.61, "Si181–Si185": 2.36}, "broken_bonds_angstrom": {"Hf50–O119": 2.88, "Si159–O196": 3.08, "Si181–O194": 3.23}}], "r²SCAN": [{"eV_higher": 0.18, "net_spin_moment_mu_B": 0, "new_bonds_angstrom": {"Hf50–O137": 2.43, "Si154–O196": 1.89, "Si159–O194": 1.62, "Si181–Si185": 2.36}, "broken_bonds_angstrom": {"Si159–O196": 3.04, "Si181–O194": 3.2}}, {"eV_higher": 0.39, "net_spin_moment_mu_B": 0, "new_bonds_angstrom": {"Hf50–O137": 2.31, "Si154–O196": 1.9, "Si159–O194": 1.61, "Si181–Si185": 2.37}, "broken_bonds_angstrom": {"Si159–O196": 3.09, "Si181–O194": 3.22}}]}}], "to_add_to_HSE06's_formation_energies_eV": {"with O from amorphous SiO₂ that is in equilibrium with the element Si": -4.29}, "agreement_of_the_functionals": {"formation_energies_of_one_sign": "4 of 5"}, "run_times": ["r²SCAN relaxation in our DFT code (261 atoms): 95 s on 16 vCPUs (AMD EPYC).", "search of the defect's forms with the learned potential PET-MAD, 2 runs (260 atoms): 230 to 301 s each on 16 vCPUs (AMD EPYC, Intel Xeon).", "r²SCAN single point with a search for lower states in our DFT code (261 atoms): 261 s on 16 vCPUs (AMD EPYC).", "r²SCAN rough single points on the proposed forms in our DFT code, 4 runs (260 atoms): 129 to 289 s each on 16 vCPUs (AMD EPYC, AMD EPYC 9755).", "r²SCAN relaxation in our DFT code, 33 runs (260 to 261 atoms): 13 to 42 s each on one H100.", "relaxations with a learned potential, and not DFT, 8 runs (260 atoms): 7 to 18 s each on one shared H100.", "r²SCAN single point with a search for lower states in our DFT code, 5 runs (260 atoms): 17 to 26 s each on one H100.", "HSE06 relaxation in our DFT code (261 atoms): 481 s on 32 vCPUs (AMD EPYC).", "HSE06 single point with a search for lower states in our DFT code (261 atoms): 63 s on one H200.", "HSE06 relaxation in our DFT code, 11 runs (260 to 521 atoms): 21 to 198 s each on one H100.", "HSE06 single point with a search for lower states in our DFT code, 12 runs (260 atoms): 55 to 357 s each on one H100.", "HISS single point with a search for lower states in our DFT code, 5 runs (260 atoms): 66 to 83 s each on one H100.", "HISS single point with a search for lower states in our DFT code (261 atoms): 75 s on one H200.", "TASK single point with a search for lower states in our DFT code, 5 runs (260 atoms): 18 to 29 s each on one H100.", "TASK single point with a search for lower states in our DFT code (261 atoms): 414 s on 16 vCPUs (AMD EPYC).", "HSE06 relaxation in our DFT code (522 atoms): 42 s on one H200."]}